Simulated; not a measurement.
{"formula": "TiGeTe6", "space_group": "C2/m", "property": "point defect", "of": {"defect": "Se on Te's site", "site": ["Te", "4i", 0.3746, 0, 0.5361]}, "method": {"name": "HSE06 supercell at one k-point, with the atoms held where r²SCAN+rVV10 left them after a search in PBEsol, and corrected for its size", "program": "VASP 6.6.1, with our DFT code for the band gap and the permittivities, and pydefect 0.10.1 for the correction"}, "notes": ["An electron that might trap itself beside it wasn't sought. Only the nearest neighbours are listed, so longer bonds may be left out."], "caution": "Some of these results are doubtful; see the notes after them.", "values": {"host_band_gap_eV": 0.56, "stable_charges": [0], "transition_levels": []}, "structure": {"cell": {"a": 14.289, "b": 3.916, "c": 17.631, "beta": 104.96}, "sites": [["Ti", "4i", 0.2357, 0, 0.2598], ["Ge", "4i", 0.2203, 0, 0.4066], ["Te", "4i", 0.0893, 0, 0.1163], ["Te", "4i", 0.1281, 0, 0.6545], ["Te", "4i", 0.1831, 0, 0.8202], ["Te", "4i", 0.3456, 0, 0.9812], ["Te", "4i", 0.3746, 0, 0.5361], ["Te", "4i", 0.4149, 0, 0.7459]], "relaxed_in": "r²SCAN+rVV10", "starting_structure": "a calculated one from the Materials Project"}, "ground_state": {"method": "r²SCAN+rVV10", "program": "our DFT code", "energy_above_hull_meV_per_atom": 0, "magnetic_order": "none"}, "notes_on_the_results": {"notes": ["Charges from +2 to −2 were calculated, in a supercell of 80 atoms whose images lie 12.1 Å apart. There, at one mean-value k-point, away from Γ, VASP relaxed 18 defect structures with PBEsol, and then, with r²SCAN+rVV10, the best at each charge that the defect held. A relaxation stops, often at its first step in the second functional, once it is predicted to gain under 4 meV more in the first or 8 meV in the second, and that gain is counted. One that runs out of steps may have up to 50 meV left. The size correction (after Kumagai and Oba) uses a static permittivity of 9 to 66 by axis, from our DFT code's perturbation theory with r²SCAN. That functional gives this crystal a direct gap of only 0.53 eV, so the permittivity is a rough one, from a coarse k-mesh that avoids the points of high symmetry. Of three sites it is on the one that is lowest at a charge of 0, by 0.20 and 0.33 eV in PBEsol. Its other charges were started only there, and on another site its levels may differ. Of the six sites that Te has, only three were calculated.", "VASP then ran HSE06 on two of the defect's structures and on the perfect cell, with the atoms held. Those are the states that were stable in r²SCAN or might become so, and the hybrid hasn't tested any other charge. The valence-band top is the perfect cell's highest level, moved by r²SCAN's step from its k-point to the true top, and the gap of 0.6 eV is HSE06's by our DFT code. These values leave out spin–orbit coupling, which narrows the ground state's gap by 0.05 eV.", "The defect is neutral at every Fermi level, with no level found in the gap. No positive state was found to be stable in the gap. No negative state was found to be stable in the gap (though the crossing (0/−2) lies only 0.21 eV inside the conduction band).", "Counting from the valence-band top, the study from r²SCAN+rVV10's energies, in the same gap, has no level in the gap.", "At a charge of 0, it has 3 Ge at 2.54 Å, where Te had 3 Ge at 2.73 Å.", "The remaining notes are on the crystal's structure and ground state.", "In r²SCAN+rVV10, a gap as narrow as this crystal's is often half the real one, or less."], "on_the_method": {"known_error": "This sort of defect wasn't checked systematically, but donors' levels deeper than 0.1 eV were 0.3 eV from measured ones on average, and anion vacancies' 0.5 eV."}}, "run_times": {"this_property": ["Our DFT code, r²SCAN single point (16 atoms, 24 k-points): 12 s on 4 vCPUs (AMD EPYC).", "Our DFT code, r²SCAN single point (16 atoms, 90 k-points): 7 s on 16 vCPUs (AMD EPYC).", "Our DFT code, r²SCAN single point with band energies, 4 runs (16 atoms, 60 k-points): from 11 s (bands at 11 k-points) to 37 s (bands at 88 k-points) on 16 vCPUs (AMD EPYC), summing to 91 s.", "Our DFT code, HSE06 single point with band energies (16 atoms, 40 k-points, bands at 9 k-points): 6.9 min on 32 vCPUs (AMD EPYC).", "Our DFT code, HSE06 single point (16 atoms, 40 k-points): 4.3 min on 32 vCPUs (AMD EPYC).", "Our DFT code, r²SCAN single point with band energies (16 atoms, 48 k-points, bands at 4 k-points): 25 s on 4 vCPUs (AMD EPYC).", "Our DFT code, r²SCAN DFPT permittivity and Born charges with their ground state (16 atoms, 24 k-points): 7.0 min on 16 vCPUs (AMD EPYC).", "Our DFT code, r²SCAN DFPT Γ-point phonons with their ground state (16 atoms, 24 k-points): 36 min on 16 vCPUs (AMD EPYC).", "pydefect, finite-size charge corrections, 15 runs: 2 to 4 s each on 4 vCPUs (AMD EPYC), summing to 43 s.", "Its runs, timed or not, include those on the perfect crystal, and the semilocal search for the defect's structures."]}}